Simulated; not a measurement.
{"formula": "ZrZn11Al", "space_group": "C2/m", "property": "plasma frequency and Fermi velocity", "method": {"name": "r²SCAN", "program": "The DFT code and BoltzTraP2 26.3.1", "known_error": "In our tests on 28 metals, its plasma frequencies missed the measured ones by 13% in the median and were mostly too high, most of all in the magnets Fe and FeSn, at 1.7 and 2.6 times the measured."}, "notes": ["BoltzTraP2 interpolated the bands from 318 irreducible k-points. The sums over the Fermi surface are at 300 K, without spin–orbit coupling. The plasma frequency is Drude's, unscreened. All electrons are taken to have one mean free path λ, which isn't calculated. Correlations that make electrons heavier are left out."], "structure": {"cell": {"a": 5.204, "b": 12.156, "c": 6.573, "beta": 112.9}, "sites": [["Zr", "2a", 0, 0, 0], ["Zn", "2d", 0, 0.5, 0.5], ["Zn", "4e", 0.25, 0.25, 0], ["Zn", "8j", 0.1029, 0.3928, 0.2119], ["Zn", "8j", 0.1767, 0.1768, 0.3513], ["Al", "2c", 0, 0, 0.5]], "relaxed_in": "r²SCAN", "starting_structure": "a calculated one from the Alexandria database"}, "values": {"plasma_frequency_eV": 4.72, "rms_fermi_velocity_1e5_m_per_s": 7.18, "resistivity_times_mean_free_path_1e-16_ohm_m2": 18.6, "lowest_plasma_frequency_eV": 4.44, "highest_plasma_frequency_eV": 5.12, "resistivity_times_mean_free_path_along_best_axis_1e-16_ohm_m2": 15.6, "resistivity_times_mean_free_path_along_worst_axis_1e-16_ohm_m2": 21.4}, "ground_state": {"method": "r²SCAN", "program": "dft", "energy_above_hull_meV_per_atom": 20, "magnetic_order": "none"}, "notes_on_the_results": {"notes": ["The plasma frequency is 5.12 eV at 7° from a, 4.55 along b and 4.44 at 7° from the normal to the ab plane, with a root mean square of 4.72. On their own k-mesh, these sums have 0.24 states per eV and atom at the Fermi level.", "The resistivity times λ is 15.6 × 10⁻¹⁶ Ω m² at 5° from a, 19.9 along b and 21.4 at 5° from the normal to the ab plane, with a harmonic mean of 18.6."]}, "run_times": {"this_property": ["r²SCAN single point with band energies, 3 runs (13 atoms, 240 k-points): from 12 s (bands at 320 k-points) to 17 s (bands at 318 k-points) on 16 vCPUs (AMD EPYC), summing to 42 s.", "BoltzTraP2, band interpolation and Boltzmann transport, 2 runs (13 atoms, 4 bands): 9 s (124 irreducible k-points) and 9 s (318 irreducible k-points) on 4 vCPUs (AMD EPYC).", "Together these used 12 vCPU-minutes."]}}